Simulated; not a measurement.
{"material": "amorphous Sn₀.₈Dy₀.₂O₁.₉ on GaN", "family": "amorphous insulators on GaN and silicon carbide", "design": {"channel": "GaN", "host": "Sn", "guest": "Dy", "share": 0.2, "nitrogen": 0}, "what": "one cell of amorphous Sn₀.₈Dy₀.₂O₁.₉", "formula": "Dy8Sn32O76", "method": "Quenched from the melt with the learned potential PET-MAD, which also gave the vibrations, and relaxed with its cell in r²SCAN (our DFT code). The gap with vibrations is from one snapshot, so its difference from the gap at rest is noisy. A gap is at Γ. It passes over one filled level for every 20 anions, and up to as many empty ones that are spread over fewer than ten atoms. The optical permittivity is from r²SCAN in VASP.", "check_against_measurements": {"summary": "Barriers for holes were compared with 18 photoemission values from three groups, mostly of simple oxides on GaN. A change of insulator within one group's values was 0.63 eV off, against 1.03 eV for predicting no change, but among the metal oxides alone it was hardly better than predicting no change. Barriers for electrons failed the same check (1.6 eV off, no better than no change), and oxynitrides, the interface's own dipole and the other properties are unchecked.", "properties": {"barrier for holes": {"bar": "missed, with an error in a change of 0.63 eV, where 0.5 was allowed and predicting no change gives 1.03", "least_change_taken_as_resolved": "0.65 eV"}}, "failed": {"barrier for electrons": "an error in a change of 1.63 eV, against a bar of 0.50 and 1.60 for predicting no change"}}, "known_limit": "Against 12 measured cases on GaN and SiC, ten of this method's conduction edges were within about 0.8 eV, as often high as low. MgO's was about 3 eV too low, and that of an oxide of Al and Ti 1.5 eV too high. So a change in the barrier for electrons between insulators was no better than predicting none. Where our DFT code holds a lanthanide's 4f shell in the core, it uses pslibrary's PAW files with an added f projector. That projector was set by agreement with VASP, so a repeat in VASP isn't wholly independent.", "caveats": ["The learned potential treated Dy as Y. DFT has Dy with its 4f shell in the core, so the edges leave out any 4f levels.", "By our own rule, a cell is partly crystallised if its cations' strongest Bragg peak is over half a perfect crystal's. Glassy ones have 0.15 to 0.4 of it, and some lie between.", "The hybrid's gaps of these glasses can miss those of real films by about 2 eV either way. Silica's is 9.9 eV against a measured 8.9 (Afanas'ev and Stesmans, 2000), and MgO's barriers on GaN are 2.3 eV for holes and 0.1 for electrons, against a measured 1.2 and 2.8 (Supardan and colleagues, 2019)."], "quench_ps": 14.4, "partly_crystallised": false, "density_g_cm3": 6.592, "optical_permittivity_zz": 3.99, "gap_ev": {"r2scan": 1.981, "hse06": 2.999, "dielectric_dependent_pbe0": 3.738, "dielectric_dependent_pbe0_with_vibrations": 3.575}, "cations": {"Dy": {"anions_around": 7.0, "median_bond_angstrom": 2.318}, "Sn": {"anions_around": 5.562, "median_bond_angstrom": 2.048}}, "largest_force_left_ev_angstrom": 0.025, "structure_from_learned_potential": {"lattice_angstrom": [[11.733, 0.0, 0.0], [0.0, 11.733, 0.0], [0.0, 0.0, 11.733]], "sites_fractional": [["O", 0.0059, 0.9768, 0.8011], ["O", 0.0961, 0.216, 0.4339], ["O", 0.1562, 0.095, 0.7187], ["O", 0.2933, 0.1796, 0.2649], ["O", 0.3674, 0.2055, 0.7372], ["O", 0.2899, 0.6763, 0.7325], ["O", 0.2466, 0.3975, 0.856], ["Sn", 0.4647, 0.6547, 0.6855], ["O", 0.2917, 0.5765, 0.1494], ["O", 0.4309, 0.5344, 0.9853], ["O", 0.6255, 0.1284, 0.6495], ["O", 0.4678, 0.7456, 0.8359], ["O", 0.6204, 0.3685, 0.0121], ["O", 0.8342, 0.1358, 0.0545], ["Sn", 0.8717, 0.3723, 0.843], ["O", 0.5642, 0.3471, 0.5764], ["Sn", 0.878, 0.8374, 0.7908], ["Sn", 0.1292, 0.5753, 0.219], ["O", 0.9627, 0.3813, 0.4557], ["O", 0.8914, 0.9138, 0.6251], ["O", 0.1451, 0.3494, 0.6565], ["Sn", 0.9536, 0.3714, 0.1538], ["Sn", 0.7496, 0.8262, 0.1837], ["Sn", 0.0055, 0.5792, 0.9636], ["Sn", 0.6077, 0.8139, 0.9129], ["O", 0.6817, 0.9289, 0.2956], ["Sn", 0.2709, 0.4668, 0.0102], ["O", 0.4316, 0.607, 0.3892], ["O", 0.9055, 0.8934, 0.1585], ["Dy", 0.7454, 0.5804, 0.6835], ["Sn", 0.0353, 0.832, 0.059], ["Sn", 0.1931, 0.0887, 0.3708], ["O", 0.4457, 0.0139, 0.1706], ["O", 0.4492, 0.011, 0.6385], ["O", 0.9042, 0.7022, 0.6852], ["O", 0.9926, 0.2409, 0.8503], ["Dy", 0.1057, 0.8444, 0.3594], ["O", 0.8084, 0.3912, 0.6778], ["O", 0.2825, 0.9344, 0.3362], ["O", 0.141, 0.8336, 0.9188], ["Sn", 0.8947, 0.1029, 0.8954], ["O", 0.3295, 0.3428, 0.1141], ["Dy", 0.3418, 0.1538, 0.077], ["O", 0.4496, 0.7729, 0.2318], ["O", 0.0845, 0.0161, 0.2603], ["Dy", 0.6504, 0.1937, 0.0059], ["O", 0.1517, 0.5422, 0.5413], ["O", 0.0887, 0.9872, 0.4875], ["O", 0.4885, 0.3836, 0.3234], ["Sn", 0.2027, 0.2478, 0.7795], ["Sn", 0.4449, 0.6567, 0.1092], ["Sn", 0.5578, 0.0408, 0.2932], ["Dy", 0.1704, 0.5251, 0.7336], ["O", 0.5652, 0.9544, 0.8251], ["O", 0.5967, 0.6096, 0.5614], ["O", 0.3789, 0.5342, 0.5911], ["O", 0.9675, 0.5101, 0.2596], ["Sn", 0.6045, 0.5102, 0.9314], ["O", 0.8122, 0.3546, 0.2573], ["O", 0.9065, 0.1588, 0.5959], ["Sn", 0.8677, 0.7666, 0.5252], ["Sn", 0.3228, 0.8889, 0.1714], ["O", 0.6201, 0.1822, 0.1944], ["O", 0.7673, 0.2292, 0.849], ["O", 0.7582, 0.2659, 0.4588], ["O", 0.3125, 0.3296, 0.466], ["Sn", 0.327, 0.3433, 0.2891], ["Dy", 0.441, 0.1971, 0.5599], ["O", 0.5658, 0.5436, 0.7694], ["O", 0.1766, 0.6692, 0.3462], ["O", 0.8976, 0.439, 0.0107], ["O", 0.2442, 0.795, 0.5155], ["O", 0.9396, 0.781, 0.3808], ["Sn", 0.2824, 0.6327, 0.4749], ["O", 0.7066, 0.6911, 0.2685], ["Dy", 0.5796, 0.7541, 0.4001], ["O", 0.5518, 0.1699, 0.4038], ["Sn", 0.0196, 0.0347, 0.6323], ["O", 0.163, 0.8131, 0.1733], ["O", 0.0338, 0.2304, 0.1714], ["Sn", 0.3624, 0.9195, 0.5147], ["O", 0.1054, 0.4606, 0.0824], ["O", 0.4742, 0.7947, 0.5856], ["O", 0.7928, 0.9759, 0.8469], ["O", 0.0197, 0.0114, 0.0124], ["O", 0.3074, 0.9405, 0.826], ["Sn", 0.8431, 0.4864, 0.3794], ["O", 0.8632, 0.1109, 0.315], ["O", 0.7074, 0.8149, 0.5255], ["Sn", 0.2946, 0.7665, 0.8759], ["O", 0.1836, 0.6063, 0.9233], ["Sn", 0.1417, 0.3779, 0.4851], ["O", 0.4793, 0.14, 0.9479], ["O", 0.8348, 0.5938, 0.5062], ["O", 0.6032, 0.6636, 0.0205], ["O", 0.9977, 0.4975, 0.8147], ["O", 0.9315, 0.7465, 0.9327], ["Sn", 0.9511, 0.078, 0.1735], ["Sn", 0.5174, 0.4804, 0.4778], ["Sn", 0.7164, 0.2621, 0.6254], ["Sn", 0.1619, 0.0069, 0.8987], ["O", 0.7087, 0.77, 0.7803], ["Dy", 0.6277, 0.9359, 0.6447], ["O", 0.3678, 0.7875, 0.0288], ["O", 0.2184, 0.1662, 0.928], ["O", 0.0191, 0.6649, 0.1109], ["O", 0.1842, 0.4343, 0.3167], ["O", 0.7643, 0.5137, 0.8614], ["O", 0.5053, 0.9326, 0.4217], ["Sn", 0.6488, 0.2954, 0.3206], ["Sn", 0.9205, 0.2122, 0.4331], ["O", 0.2522, 0.9952, 0.0558], ["O", 0.304, 0.0821, 0.4987], ["Sn", 0.432, 0.059, 0.8056], ["O", 0.6715, 0.4605, 0.385], ["O", 0.6717, 0.888, 0.0476]]}, "structure_after_r2scan": {"lattice_angstrom": [[11.489, 0.204, -0.146], [0.204, 11.843, 0.053], [-0.146, 0.053, 11.695]], "sites_fractional": [["O", 0.0546, 0.9062, 0.7483], ["O", 0.0964, 0.2252, 0.4306], ["O", 0.1184, 0.1021, 0.7392], ["O", 0.2957, 0.1766, 0.2685], ["O", 0.3577, 0.1884, 0.7307], ["O", 0.2924, 0.6752, 0.7412], ["O", 0.2472, 0.3938, 0.8566], ["Sn", 0.4629, 0.6477, 0.6847], ["O", 0.2914, 0.5741, 0.1525], ["O", 0.4267, 0.5371, 0.9834], ["O", 0.6248, 0.1356, 0.6639], ["O", 0.487, 0.7551, 0.8234], ["O", 0.6232, 0.3761, 0.021], ["O", 0.8265, 0.1277, 0.0505], ["Sn", 0.869, 0.3862, 0.8458], ["O", 0.5548, 0.342, 0.5806], ["Sn", 0.9044, 0.8323, 0.7809], ["Sn", 0.1273, 0.5775, 0.2223], ["O", 0.9526, 0.3916, 0.4487], ["O", 0.868, 0.9202, 0.6023], ["O", 0.1416, 0.353, 0.6569], ["Sn", 0.9484, 0.3794, 0.1587], ["Sn", 0.7894, 0.8077, 0.2153], ["Sn", 0.0055, 0.581, 0.9674], ["Sn", 0.627, 0.8068, 0.9262], ["O", 0.6834, 0.9048, 0.3028], ["Sn", 0.2687, 0.4657, 0.0109], ["O", 0.4152, 0.5954, 0.3859], ["O", 0.9269, 0.9021, 0.1637], ["Dy", 0.7487, 0.5888, 0.6784], ["Sn", 0.0442, 0.8338, 0.0536], ["Sn", 0.1913, 0.0925, 0.3725], ["O", 0.4535, 0.0072, 0.1702], ["O", 0.4695, 0.9892, 0.6427], ["O", 0.913, 0.7043, 0.6704], ["O", 0.9926, 0.2575, 0.8616], ["Dy", 0.0957, 0.8537, 0.3499], ["O", 0.8032, 0.3988, 0.6791], ["O", 0.279, 0.9353, 0.3377], ["O", 0.1589, 0.8332, 0.9271], ["Sn", 0.8956, 0.1225, 0.894], ["O", 0.3272, 0.3392, 0.1148], ["Dy", 0.3425, 0.1508, 0.0776], ["O", 0.451, 0.7644, 0.2368], ["O", 0.0908, 0.0262, 0.2495], ["Dy", 0.6449, 0.2025, 0.0101], ["O", 0.1466, 0.5479, 0.5427], ["O", 0.0722, 0.9998, 0.4743], ["O", 0.4852, 0.3763, 0.3205], ["Sn", 0.1966, 0.248, 0.7822], ["Sn", 0.443, 0.6505, 0.1141], ["Sn", 0.5651, 0.0311, 0.2983], ["Dy", 0.1684, 0.5271, 0.7349], ["O", 0.5908, 0.9605, 0.852], ["O", 0.5908, 0.6015, 0.5622], ["O", 0.3704, 0.5315, 0.5958], ["O", 0.9591, 0.5191, 0.2558], ["Sn", 0.6032, 0.5126, 0.9328], ["O", 0.7989, 0.366, 0.2517], ["O", 0.9048, 0.1629, 0.6008], ["Sn", 0.8545, 0.7696, 0.5157], ["Sn", 0.3277, 0.8896, 0.1739], ["O", 0.6203, 0.1762, 0.1973], ["O", 0.7623, 0.2433, 0.8504], ["O", 0.7496, 0.2598, 0.4647], ["O", 0.3122, 0.3289, 0.4677], ["Sn", 0.3215, 0.3394, 0.2903], ["Dy", 0.4426, 0.1893, 0.5604], ["O", 0.5628, 0.5348, 0.7694], ["O", 0.1599, 0.674, 0.3508], ["O", 0.8924, 0.4489, 0.0131], ["O", 0.2173, 0.8083, 0.5128], ["O", 0.912, 0.7995, 0.3623], ["Sn", 0.2759, 0.6468, 0.483], ["O", 0.7296, 0.6644, 0.2848], ["Dy", 0.5694, 0.7447, 0.4057], ["O", 0.5529, 0.1595, 0.4055], ["Sn", 0.0091, 0.0229, 0.6266], ["O", 0.1712, 0.813, 0.1738], ["O", 0.0249, 0.2333, 0.1567], ["Sn", 0.3586, 0.9155, 0.5147], ["O", 0.1026, 0.463, 0.087], ["O", 0.4329, 0.7602, 0.5535], ["O", 0.8326, 0.9966, 0.8041], ["O", 0.0155, 0.0097, 0.9796], ["O", 0.317, 0.9419, 0.8216], ["Sn", 0.8195, 0.5128, 0.3597], ["O", 0.8614, 0.125, 0.3168], ["O", 0.6881, 0.8035, 0.5455], ["Sn", 0.312, 0.774, 0.8732], ["O", 0.1786, 0.601, 0.9258], ["Sn", 0.1354, 0.3868, 0.4851], ["O", 0.4783, 0.1442, 0.946], ["O", 0.8334, 0.6007, 0.5008], ["O", 0.6026, 0.6576, 0.0274], ["O", 0.9933, 0.505, 0.8146], ["O", 0.9442, 0.7493, 0.9284], ["Sn", 0.9451, 0.0853, 0.1761], ["Sn", 0.5037, 0.4737, 0.4802], ["Sn", 0.715, 0.2672, 0.6322], ["Sn", 0.1661, 0.0042, 0.8897], ["O", 0.7302, 0.7811, 0.7897], ["Dy", 0.6703, 0.9495, 0.6701], ["O", 0.384, 0.7886, 0.028], ["O", 0.2201, 0.1621, 0.9277], ["O", 0.0152, 0.6728, 0.1147], ["O", 0.1761, 0.4336, 0.3154], ["O", 0.7622, 0.5281, 0.8619], ["O", 0.4999, 0.9234, 0.4173], ["Sn", 0.6462, 0.2914, 0.3229], ["Sn", 0.919, 0.2244, 0.439], ["O", 0.2541, 0.9947, 0.0551], ["O", 0.2982, 0.0767, 0.51], ["Sn", 0.4454, 0.0536, 0.8052], ["O", 0.6605, 0.4571, 0.3934], ["O", 0.7214, 0.851, 0.0593]]}, "run_times": ["r²SCAN and HSE06 on the channel's crystal in our DFT code (4 atoms): 11 s on 16 vCPUs (Intel Xeon).", "melt, quench and vibrations of the glass with PET-MAD, 6 runs (116 atoms): 2,142 to 3,039 s each on 4 vCPUs (AMD EPYC).", "r²SCAN relaxation of the glass in our DFT code, 6 runs (116 atoms): 229 to 1,131 s each on 16 vCPUs (AMD EPYC, Intel Xeon).", "levels of the glass in our DFT code, once with HSE06 and twice with dielectric-dependent PBE0, 6 runs (116 atoms): 370 to 496 s each on 16 vCPUs (AMD EPYC).", "melt and quench of the insulator on the channel with PET-MAD, 10 runs (293 atoms): 762 to 4,343 s each on 16 vCPUs (AMD EPYC, Intel Xeon).", "r²SCAN relaxation of the stack in our DFT code, 10 runs (383 atoms): 339 to 1,789 s each on 16 vCPUs (AMD EPYC, Intel Xeon)."]}